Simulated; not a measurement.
{"formula": "Cu2BeGeSe4", "space_group": "I-42m", "property": "optical response and colour of a metal", "method": {"name": "r²SCAN", "program": "our DFT code", "known_error": "In our tests on 21 metals, its reflectance near 633 nm missed the measured one by 4 percentage points in the median, but by 19 to 28 in copper, TiN and AuAl₂, and in an earlier test by 38 in VN."}, "notes": ["The spectrum is that of independent particles, without local fields or spin–orbit coupling. The free electrons' damping isn't calculated, but taken as 0.1 eV. The transitions between bands are smeared by 0.1 eV, and their lifetimes, which would smooth peaks and dips, are left out.", "A reflectance is a flat surface's at normal incidence, and the colour is that of its mirror reflection in daylight. They and ε are means over polarisations. The film is free-standing and has that mean ε, and the sunlight is AM1.5G. The sphere is far smaller than the wavelength, and a value for a range is a mean over photon energy. The dip is the lowest clear local minimum from 390 to 750 nm, and its place is only rough.", "r²SCAN puts the filled d bands of Cu too high, so any transitions from them begin too low, in a true metal by some tenths of an eV.", "The remaining notes are on the crystal's structure and ground state.", "r²SCAN puts Cu's and Ag's filled d levels too high, so such a compound's gap is typically 0.6 to 1.1 eV too narrow, and can close."], "caution": "Some of these results are doubtful; see the notes after them.", "values": {"unscreened_plasma_energy_of_free_electrons_eV": null, "polarisation_of_plasmon_and_onset": "none, as they are those of the mean ε", "lowest_plasmon_eV": null, "interband_onset_eV": null, "reflectance_percent": {"450 nm": 25, "550 nm": 27, "633 nm": 26, "650 nm": 26}, "permittivity_at_633_nm": {"ε1": 8.0, "ε2": 3.6}, "dip_in_reflectance": {"wavelength_nm": 420, "reflectance_percent": 24}, "interband_ε2": {"0.5 eV": 2.5, "0.75 eV": 3.7, "1 eV": 5.4, "1.25 eV": 4.0, "1.5 eV": 4.6, "2 eV": 3.5, "3 eV": 3.0, "5 eV": 8.9}, "colour_CIELAB": {"L*": 59, "a*": -3, "b*": 3, "C*": 4}, "sunlight_absorbed_by_an_opaque_piece_percent": 72, "daylight_through_a_10_nm_film_percent": 60, "width_of_hyperbolic_range_eV": 0.0, "absorption_of_a_small_sphere_in_water_um2_per_um3": {"400 to 700 nm": 7.0, "700 to 1350 nm": 3.5}, "mean_interband_ε2_from_800_to_2500_nm": 4.1}, "structure": {"cell": {"a": 5.382, "c": 11.213}, "sites": [["Cu", "4d", 0, 0.5, 0.25], ["Be", "2a", 0, 0, 0], ["Ge", "2b", 0, 0, 0.5], ["Se", "8i", 0.238, 0.238, 0.1225]], "relaxed_in": "r²SCAN", "starting_structure": "a calculated one, made by putting other elements into a structure from the Materials Project or the Crystallography Open Database and relaxing it with the learned potential PET-OMat"}, "ground_state": {"method": "r²SCAN", "program": "our DFT code", "energy_above_hull_meV_per_atom": 36, "magnetic_order": "none"}, "repeats": [{"of": "a metal's optical spectrum", "report": ["Where the record gives no value, any figure that this repeat has for it isn't a value either.", "Optical spectrum by independent particles, in VASP with r²SCAN, on the structure that r²SCAN relaxed in our DFT code, without local fields or spin–orbit coupling. It takes from our DFT code what the highest bands add to ε₁. The free electrons' damping isn't calculated, but taken as 0.1 eV. VASP smears the transitions by 0.23 eV, against 0.1 in our DFT code, so more of the lowest ones' absorption can show at 0.5 eV.", "It is a semimetal, whose few free carriers depend on how the Fermi level is smeared. Their plasma energy comes out about 0.7 eV (0.8 across c and 0.5 along c), which is too rough to count as a value, and the plasmon gets none either.", "The transitions between bands give a mean ε₂ of 3.0 at 0.5 eV, 4.7 at 1 eV, 3.7 at 2 eV, 3.2 at 3 eV and 8.5 at 5 eV. Up to 8 eV, it has peaks of 4.7 at 1.0 eV, 9.7 at 4.3 eV and 9.3 at 6.7 eV. It is already over 1 at 0.3 eV, the lowest energy that is looked at, so no onset is given.", "At 633 nm (1.96 eV) the mean ε is 8.0 + 3.7i, which carries no surface plasmon at this wavelength, so that the quality −ε₁/ε₂ counts as 0, and a flat surface reflects 26%, as a mean over polarisations. By axis it reflects 25% across c and 30% along c, a contrast of 5 points.", "It reflects 25% at 450 nm, 27% at 550 nm and 26% at 650 nm, with a dip to 24% at 422 nm. In daylight that is a lightness L* of 59, with a* = −2 (red is positive and green negative) and b* = 3 (yellow is positive and blue negative), for a chroma of 3.", "An opaque piece absorbs 73% of sunlight (AM1.5G), and a free film 10 nm thick, with its ε averaged over directions, would pass 61% of daylight.", "A sphere of it in water, far smaller than the wavelength, has a cross-section for absorption, in μm² for each μm³, of 7.1 from 400 to 700 nm and 3.6 from 700 to 1350 nm, as means over photon energy. Between 0.5 and 5 eV its most prominent peak is at 2.70 eV, where it is 8.9 and ε is 6.5 + 4.3i for the polarisation that absorbs most. By 5 eV it has risen further, to 35. The sphere's plasmon needs ε₁ near −3.5 and a small ε₂.", "From 800 to 2500 nm the transitions between bands give a mean ε₂ of 4.1. Within that range their ε₂ is 3.0 at 0.5 eV, 3.8 at 0.75 eV, 4.7 at 1 eV, 4.3 at 1.25 eV and 4.3 at 1.5 eV.", "From 6.89 eV to 7.29 eV, ε₁ is negative for one polarisation and positive for another. But to count as hyperbolic it has to be larger in size than ε₂ in both, and no such range is 0.05 eV wide. Within that stretch it comes nearest at 7.13 eV, where ε is −0.87 + 8.3i across c and 0.98 + 9.3i along c.", "These values are from the mean of the spectra on several k-meshes, whose plasma energies are 0.7, 0.7 and 0.7 eV."]}], "notes_on_the_results": {"notes": ["In this method it is a semimetal, whose few free carriers depend on how the Fermi level is smeared. Their plasma energy comes out under 0.1 eV, which is too rough to count as a value, and the plasmon gets none either.", "Up to 8 eV, the mean ε₂ of the transitions between bands has local peaks of 5.6 at 1.0 eV, 4.7 at 2.4 eV, 10 at 4.2 eV and 9.9 at 6.6 eV. It is already over 1 at 0.3 eV, the lowest energy that is looked at, so no onset is given.", "At 633 nm, depending on the polarisation, it reflects 25% across c and 29% along c, a contrast of 4 points.", "Between 0.5 and 5 eV, a small sphere of it in water absorbs with its most prominent peak at 2.60 eV, where its cross-section for each volume is 9.0 μm² per μm³ and ε is 5.9 + 4.9i for the polarisation that absorbs most. By 5 eV that cross-section has risen further, to 35. The sphere's plasmon needs ε₁ near −3.5 and a small ε₂.", "From 6.97 eV to 7.24 eV, ε₁ is negative for one polarisation and positive for another. But to count as hyperbolic it has to be larger in size than ε₂ in both, and no such range is 0.05 eV wide. Within that stretch it comes nearest at 7.13 eV, where ε is −0.94 + 8.6i across c and 1.1 + 9.6i along c."]}, "run_times": {"this_property": ["Our DFT code, r²SCAN single point with independent-particle optics (8 atoms, 392 k-points, 47 empty bands): 14 min on 4 vCPUs (AMD EPYC)."]}}